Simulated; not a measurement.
{"formula": "TmCd", "space_group": "Pm-3m", "property": "relaxed structure and ground state", "method": {"name": "OFR2", "program": "VASP 6.6.1", "in_general": "The crystal is relaxed with density functional theory in VASP, a plane-wave PAW code, using OFR2, a meta-GGA functional that takes the density's Laplacian in place of the orbitals' kinetic energy, with spin. DFT starts from a learned potential's guess (PET-MAD or PET-OMat) where that lies near the starting structure, and from the starting structure too where the guess goes far. A few collinear magnetic orders are tried wherever a moment survives, and the relaxation keeps the starting symmetry unless such an order lowers it. All this is at 0 K, for perfectly ordered crystals, without zero-point energy, spin–orbit coupling, a Hubbard U or long-range dispersion forces. VASP gives the energies, forces and stresses, and our own optimiser moves the atoms and the cell, with the stress corrected for the finite cutoff. In our tests 14 of 17 magnets with up to four atoms gave a result, for 4 to 38 core-hours each, and most larger ones hadn't after three hours on 16 CPUs. Its stress missed its energy's slope by enough to move the volumes of elemental H, Mn and Fe by 4 to 5%, and its forces on Zr were noisy by up to 0.08 eV/Å. Two elements that it doesn't take here converged in it to energies that seem too low by over 0.1 eV per atom, and a compound could do the same.", "caveats": ["Holding 4f in the core can leave false steps in formation energy against La and Lu, which keep it in the valence. We haven't measured them in OFR2. A frozen 4f shell overstates the lanthanides' contraction. In our r²SCAN tests against measured cells, insulators' volumes were typically 2% too large with Pr or Nd and 1 to 2% too small with Dy to Tm, against 0.5% too large with Y, La or Lu.", "In our tests this functional took one or more elements, which it isn't run on, to energies that seem too low by over 0.1 eV per atom. A compound could do the same.", "Our PAW files hold the 4f electrons of Tm in the core, as those of a trivalent ion, so its 4f moments and levels are left out unless a method treats that shell by name."]}, "notes": ["Tm is calculated as trivalent, with its 4f electrons held in the core, so their moment and levels are left out.", "Holding 4f in the core can leave false steps in formation energy against La and Lu, which keep it in the valence. We haven't measured them in OFR2. A frozen 4f shell overstates the lanthanides' contraction. In our r²SCAN tests against measured cells, insulators' volumes were typically 2% too large with Pr or Nd and 1 to 2% too small with Dy to Tm, against 0.5% too large with Y, La or Lu."], "values": {"volume_Å3_per_atom": 24.08, "density_g_per_cm3": 9.7, "formation_energy_eV_per_atom": -0.334, "band_gap_eV": 0.0, "magnetic_order_without_4f_moments": "none"}, "structure": {"cell": {"a": 3.638}, "sites": [["Tm", "1a", 0, 0, 0], ["Cd", "1b", 0.5, 0.5, 0.5]], "relaxed_in": "OFR2", "starting_structure": "a measured one from the Crystallography Open Database", "before_relaxation": {"space_group": "Pm-3m", "cell": {"a": 3.645}, "sites": [["Tm", "1a", 0, 0, 0], ["Cd", "1b", 0.5, 0.5, 0.5]]}}, "measured": ["Measured at an unlisted temperature: a = 3.645 Å (Dopovidi Akademii Nauk Ukrains'koi RSR, page 1025, 1966; COD 1524774). The relaxed volume is 0.6% smaller."], "notes_on_the_results": {"notes": ["Relaxed TmCd: space group Pm-3m, 2 atoms in the primitive cell, 24.08 Å³ per atom, 9.70 g/cm³", "Neighbours: Tm has 8 Cd at 3.15 Å and 6 Tm at 3.64 Å. Cd has 8 Tm at 3.15 Å and 6 Cd at 3.64 Å.", "Formation energy: −0.334 eV per atom, from hcp Tm (space group P6_3/mmc) and hcp Cd (space group P6_3/mmc).", "Magnetism: no moments. No lower state came from starting with parallel spins. Tm's 4f moment is left out, since its 4f electrons are held in the core.", "Band gap (OFR2): none, so it is a metal. The density of states at the Fermi level, averaged over about 0.1 eV, is 0.78 per eV per atom."]}, "run_times": {"this_calculation": ["The learned potential PET-OMat, first guess at the structure, which DFT may not use (2 atoms): 10 s on 4 vCPUs (Intel Xeon).", "VASP, OFR2 single point, 3 runs (2 atoms, light settings): from 32 s (864 k-points) to 2.3 min (5×5×5 k-mesh, spin-polarised) on 4 vCPUs, summing to 4.0 min.", "The learned potential PET-OMat, finite-difference Hessian to precondition DFT's relaxation, 2 runs (2 atoms): 8 to 10 s each on 4 vCPUs.", "VASP, OFR2 relaxation, 2 runs (2 atoms, 3 steps): 2.0 min (11×11×11 k-mesh) and 3.0 min (2,916 k-points) on 4 vCPUs.", "VASP, OFR2 single point with band energies (2 atoms, 11×11×11 k-mesh, bands at 91 k-points): 80 s on 4 vCPUs (AMD EPYC).", "Together these used 43 vCPU-minutes."]}}